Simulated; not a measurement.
{"formula": "Li2AgSbBr6", "space_group": "R3", "property": "electric field gradients and quadrupole couplings", "method": {"name": "r²SCAN+rVV10", "program": "dft", "known_error": "In our tests on 74 crystals, 83 quadrupole couplings of various elements lay typically 10% from the measured ones, and within 25% four times in five, though small ones can be far off."}, "notes": ["The gradients are for atoms at rest. Vzz is the tensor's principal value of largest size. A coupling is the size of eQVzz/h, for the isotope's tabulated quadrupole moment Q (Stone, IAEA, INDC(NDS)-0833, 2021). A site's number counts its element's sites in the structure's order.", "Spin–orbit coupling is left out, which can move the gradients at and beside Sb. In our tests it moved some heavy elements' by next to nothing, and Bi's in Bi₂Se₃ by over half.", "The remaining notes are on the crystal's structure and ground state.", "r²SCAN+rVV10 puts Cu's and Ag's filled d levels too high, so such a compound's gap is typically 1 to 2 eV too narrow, and can close."], "structure": {"cell": {"a": 6.923, "c": 19.027}, "sites": [["Li", "3a", 0, 0, 0], ["Li", "3a", 0, 0, 0.4866], ["Ag", "3a", 0, 0, 0.19], ["Sb", "3a", 0, 0, 0.6776], ["Br", "9b", 0.0133, 0.321, 0.0867], ["Br", "9b", 0.0063, 0.6403, 0.2524]], "relaxed_in": "r²SCAN+rVV10", "starting_structure": "a calculated one from the Alexandria database"}, "values": {"sites": {"Li1": {"Vzz_1e21_V_per_m2": 0.0}, "Li2": {"Vzz_1e21_V_per_m2": 0.018, "asymmetry": 0.0, "isotope": "7Li", "quadrupole_coupling_size_MHz": 0.018, "highest_NQR_line_MHz": 0.009}, "Ag": {"Vzz_1e21_V_per_m2": 0.7, "asymmetry": 0.0}, "Sb": {"Vzz_1e21_V_per_m2": 0.088, "asymmetry": 0.0, "isotope": "121Sb", "quadrupole_coupling_size_MHz": 1.16, "highest_NQR_line_MHz": 0.348}, "Br1": {"Vzz_1e21_V_per_m2": 21.8, "asymmetry": 0.38, "Vzz_axis": "towards a neighbouring Sb", "isotope": "79Br", "quadrupole_coupling_size_MHz": 163, "highest_NQR_line_MHz": 83.5}, "Br2": {"Vzz_1e21_V_per_m2": 23.6, "asymmetry": 0.38, "Vzz_axis": "towards a neighbouring Sb", "isotope": "79Br", "quadrupole_coupling_size_MHz": 176, "highest_NQR_line_MHz": 90.1}}}, "ground_state": {"method": "r²SCAN+rVV10", "program": "dft", "energy_above_hull_meV_per_atom": 21, "magnetic_order": "none"}, "notes_on_the_results": {"notes": ["By Löwdin's projections, Br1's p orbital along the axis of Vzz holds 1.69 electrons, and the two across it 1.92 each on average; Br2's p orbital along the axis of Vzz holds 1.66 electrons, and the two across it 1.91 each on average. These counts move charge from anions to cations, so they compare only between sites with like neighbours, and to about 0.03 electron. In our tests such counts followed large changes of a gradient, but not always those of about 10%.", "At Li1, Vzz is under 0.005 in size, and is counted as zero."]}, "run_times": {"this_property": ["r²SCAN+rVV10 single point with electric field gradients (10 atoms, 196 k-points): 46 s on 4 vCPUs (Intel Xeon).", "r²SCAN+rVV10 single point (10 atoms, 196 k-points): 64 s on 4 vCPUs (Intel Xeon).", "Together these used 7.3 vCPU-minutes."]}}